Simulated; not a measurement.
{"formula": "RhMoO4", "space_group": "I4_1md", "property": "altermagnetism and spin splitting", "method": {"name": "r²SCAN+U (U = 2.7 eV on Mo)", "program": "dft", "known_error": "Its classing of a given order agreed with a second analysis for all 137 antiferromagnets in our tests, so it is as sure as the calculated order and structure."}, "notes": ["These values belong to the calculated collinear order, which may well not be the real one, and another order would have others.", "The remaining notes are on the crystal's structure and ground state.", "The gap in r²SCAN+U may be too narrow, but a U on Mo or W can also open a gap in a crystal that is really a metal.", "r²SCAN+U can choose the wrong magnetic order, or give one to a crystal that really has none.", "A U can give moments to a compound with one d electron that really has none, as it does the metal SrVO₃, and VO₂, whose ions really pair."], "values": {"is_altermagnet": false, "largest_spin_moment_within_a_sphere_μB": 0.7, "best_other_order_less_best_altermagnet_meV_per_magnetic_atom": -21}, "structure": {"cell": {"a": 6.477, "c": 6.234}, "sites": [["Rh", "4a", 0, 0, 0], ["Mo", "4a", 0, 0, 0.4927], ["O", "8b", 0, 0.1921, 0.2537], ["O", "8b", 0, 0.1999, 0.7506]], "relaxed_in": "r²SCAN+U (U = 2.7 eV on Mo)", "starting_structure": "a calculated one from the Alexandria database"}, "ground_state": {"method": "r²SCAN+U", "program": "dft", "energy_above_hull_meV_per_atom": 0, "magnetic_order": "antiferromagnetic"}, "notes_on_the_results": {"notes": ["In the calculated order, spins are opposed in 1/4 of the Mo–Mo pairs at 3.59 Å. The real crystal's pattern can be another.", "It isn't an altermagnet, since a translation takes one spin's atoms to the other's, which makes the two spins' bands the same at every k-point. Of the orders that were searched, the best altermagnet lies 21 meV per Mo higher. That compares the best order of each sort on the structure and k-points of the search's rougher runs, and so leaves out what each gains by relaxing."]}}